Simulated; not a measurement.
{"formula": "ZrCuZn3", "space_group": "P2_1/m", "property": "relaxed structure and formation energy", "method": {"name": "r²SCAN", "program": "dft", "known_error": "On alloys and other crystals with few anions or none in our tests, it missed measured formation enthalpies by 0.05 eV per atom and volumes by 1.5% on average. Its competing phases and elements may have used any of our builds. Put on one zero, their energies agreed within 0.13 meV per atom in nine of ten, but about one magnetic run in fifty ended in another state."}, "notes": ["A learned potential took the relaxation's first steps, and DFT finished it. No distortion of lower symmetry was looked for, except any that an order of spins or orbitals brings, so the crystal may be unstable against one.", "The hull is built from a list of measured and predicted phases of these elements, in the same method. Most of those were relaxed by a learned potential and then loosely by DFT, which in a few left the potential's cell as it was.", "In our tests the cohesive energies of 22 transition metals missed by 0.4 eV per atom on average, and a compound carries its elements' errors in proportion.", "The states at the Fermi level are averaged over about 0.1 eV.", "A label such as Zn1 counts that element's sites, in the structure's order.", "The formation energy is relative to ω-Zr (lower in r²SCAN than its usual form), fcc Cu and hcp Zn.", "Our list of phases has no other structure of this formula, so none was compared."], "values": {"formation_energy_eV_per_atom": -0.211, "energy_above_hull_meV_per_atom": 68, "cohesive_energy_eV_per_atom": 3.01, "band_gap_eV": 0.0, "states_at_fermi_level_per_eV_per_atom": 0.4, "unenhanced_sommerfeld_coefficient_mJ_per_K2_per_mol_of_atoms": 0.95, "density_g_per_cm3": 7.69, "volume_Å3_per_atom": 15.16, "magnetic_order": "none", "dimensions_of_bonding": 3, "is_polar": false, "nearest_neighbours_Å": {"Cu–Zn": 2.46, "Zn–Zn": 2.46, "Zr–Zn": 2.82}, "neighbours": {"Zr": "10 Zn at 2.82 to 3.32 Å, 3 Cu (1 at 3.04 and 2 at 3.06 Å) and 2 Zr at 3.44 Å", "Cu": "7 Zn at 2.46 to 2.65 Å, 2 Cu at 2.95 Å and 3 Zr (1 at 3.04 and 2 at 3.06 Å) [distorted cuboctahedron]", "Zn1": "3 Cu (1 at 2.46 and 2 at 2.54 Å), 4 Zn (1 at 2.46, 2 at 2.52 and 1 at 2.85 Å) and 3 Zr (2 at 2.82 and 1 at 2.84 Å)", "Zn2": "4 Zn (1 at 2.46, 1 at 2.57 and 2 at 2.65 Å), 3 Cu (1 at 2.51 and 2 at 2.65 Å) and 3 Zr (2 at 2.85 and 1 at 2.88 Å)", "Zn3": "6 Zn at 2.52 to 2.85 Å, 1 Cu at 2.62 Å and 4 Zr (1 at 2.97, 2 at 3.00 and 1 at 3.32 Å) [2 more Zn at 3.30 Å]"}, "lowest_mixture_of_other_formulas": [{"formula": "Zr6Cu7Zn16", "space_group": "Fm-3m", "share_of_atoms": 0.674, "formation_energy_eV_per_atom": -0.281, "structure_is_from": "the Materials Project"}, {"formula": "ZrZn3", "space_group": "P6_3/mmc", "share_of_atoms": 0.205, "formation_energy_eV_per_atom": -0.322, "structure_is_from": "the Materials Project"}, {"formula": "ZrCu4Zn8", "space_group": "I4/mmm", "share_of_atoms": 0.121, "formation_energy_eV_per_atom": -0.193, "structure_is_from": "Alexandria"}], "energy_above_that_mixture_meV_per_atom": 68}, "structure": {"cell": {"a": 5.914, "b": 4.064, "c": 6.63, "beta": 107.99}, "sites": [["Zr", "2e", 0.1658, 0.25, 0.2013], ["Cu", "2e", 0.81, 0.25, 0.448], ["Zn", "2e", 0.1548, 0.25, 0.7704], ["Zn", "2e", 0.4913, 0.25, 0.626], ["Zn", "2e", 0.6389, 0.25, 0.0332]], "relaxed_in": "r²SCAN", "before_relaxation": {"source": "a calculated one from the Alexandria database", "space_group": "P2_1/m", "cell": {"a": 5.972, "b": 4.117, "c": 6.743, "beta": 108.6}, "sites": [["Zr", "2e", 0.1652, 0.25, 0.1977], ["Cu", "2e", 0.8108, 0.25, 0.4461], ["Zn", "2e", 0.1532, 0.25, 0.7712], ["Zn", "2e", 0.4913, 0.25, 0.624], ["Zn", "2e", 0.6414, 0.25, 0.0299]]}}, "notes_on_the_results": {"notes": ["No lower state came from starting with parallel or opposed spins."]}, "run_times": {"relaxation_and_ground_state": ["The learned potential PET-MAD, first guess at the structure, which DFT may not use (10 atoms): 11 s on 4 vCPUs (AMD EPYC).", "r²SCAN single point, 5 runs (10 atoms): from 11 s to 19 s (both of those: 240 k-points, light settings) on 4 vCPUs, summing to 81 s.", "r²SCAN single point, 9 runs: from 7 s (10 atoms, 240 k-points, spin-polarised, light settings) to 28 s (20 atoms, 120 k-points, spin-polarised, light settings) on 16 vCPUs, summing to 2.3 min.", "r²SCAN relaxation (10 atoms, 240 k-points, 9 steps): 21 s on 16 vCPUs (AMD EPYC).", "r²SCAN single point with band energies (10 atoms, 294 k-points, bands at 420 k-points): 12 s on 16 vCPUs (AMD EPYC).", "Together these used 51 vCPU-minutes."]}}